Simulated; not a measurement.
{"formula": "BaBr2·2H2O", "space_group": "C2/c", "property": "Bader charges", "method": {"name": "r²SCAN, with Bader's analysis of the density", "program": "our DFT code", "known_error": "In our tests on over 100 crystals, our DFT code's and VASP's mean charges of an element differed by 0.01 e in the median, and by about 0.3 e at most, in perchlorates, where our DFT code's match a calculation with all the electrons."}, "notes": ["A Bader charge is not an oxidation state: in a salt it's usually smaller, and in an alloy it also counts how the atoms share the space.", "Our own script averages the atoms' charges, and gives any maximum of the density on a bond between two like atoms of a non-metal or metalloid to those atoms.", "The remaining notes are on the crystal's structure and ground state.", "The gap in r²SCAN is typically 20 to 30% too narrow, by our tests."], "values": {"mean_charges_e": {"Ba": 1.65, "O": -1.26, "H": 0.6, "Br": -0.77}, "mean_basin_volumes_Å3": {"Ba": 26.0, "O": 16.7, "H": 2.3, "Br": 38.0}}, "structure": {"cell": {"a": 10.496, "b": 7.165, "c": 8.381, "beta": 113.53}, "sites": [["Ba", "4e", 0, 0.1023, 0.25], ["O", "8f", 0.0073, 0.2387, 0.9408], ["H", "8f", 0.073, 0.3136, 0.6306], ["H", "8f", 0.0869, 0.3154, 0.95], ["Br", "8f", 0.2172, 0.4758, 0.3519]], "relaxed_in": "r²SCAN", "starting_structure": "a calculated one from the Materials Project"}, "ground_state": {"method": "r²SCAN", "program": "our DFT code", "energy_above_hull_meV_per_atom": 0, "magnetic_order": "none"}, "run_times": {"this_property": ["Our DFT code, r²SCAN single point with Bader charges (18 atoms, 144 k-points): 7 s on 16 vCPUs (AMD EPYC)."]}}